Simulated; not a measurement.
{"material": "amorphous Hf₄₇Si₃₁Sr₁₆Al₆ oxide", "family": "amorphous high-κ oxides", "design": {"base": "Hf", "second": "Al", "second_percent": 6, "third": "Sr", "third_percent": 16, "fourth": "Si", "fourth_percent": 31, "nitrogen": 0}, "nominal_atomic_percent": {"Al": 2.14, "Hf": 16.73, "O": 64.41, "Si": 11.03, "Sr": 5.69}, "method": "One cell of this glass, which learned potentials quenched from the melt and DFT then relaxed. One cell's values scatter about the glass's. Springs kept the hot anions from pairing. So fast a quench leaves more disorder than a real glass has, and the composition may really crystallise or unmix. VASP then calculated the cells in r²SCAN+rVV10 at one k-point, without spin. A cell counts as relaxed if no force is over 0.15 eV/Å. A learned potential proposes how the ions follow a strain or a field, and directions in which it slides are pinned. That can leave one cell's modulus a fifth too high. The moduli are Voigt's averages, an upper bound. Neighbours are counted within 1.32 times the cation's usual distance to its three nearest anions, and their means are over the cations. The mean bond length averages each kind of bond's median. The formation energy is from the elements' crystals and molecules, whose runs had their own cutoff and k-meshes, with no correction. The electrons' responses are plain r²SCAN's. The spectrum is of independent electrons on a finer mesh, with the empty bands raised by HSE06's shift. Tauc's line is fitted where α is 30,000 to 200,000 per cm, and no gap is given where it ends well below the cells' lowest transitions. The index is at 633 nm, from ε∞ in a finite field, with that spectrum's dispersion.", "check_against_measurements": {"summary": "Against measurements on dense films and bulk glasses of oxides and oxynitrides, this method's mean error, and its root-mean-square error in a change, were: density 1% low and 5% (45 cases); Young's modulus 18% low and 21% (29 cases); index 1% high and 3% (34 cases); dielectric constant κ 3% low and 37% (76 cases); Tauc gap 13% low and 23% (31 cases, and 1 with no value). Over amorphous materials of all sorts, they were 1% high and 2% for 50 bond lengths, and 1% high and 13% for 53 coordination numbers. No formation energy or thermal conductivity was compared.", "properties": {"density": {"bar": "met", "least_change_taken_as_resolved": "12%"}, "Young's modulus": {"bar": "missed, with an error in a change of 21% (23% among films), against a bar of 11% and 64% for predicting no change", "least_change_taken_as_resolved": "26%"}, "refractive index": {"bar": "missed, with an error in a change of 4.1% among films, against a bar of 3.5% and 19% for predicting no change", "least_change_taken_as_resolved": "7%"}, "dielectric constant κ": {"bar": "missed, with an error in a change of 37% (45% among films), against a bar of 15% and 90% for predicting no change", "least_change_taken_as_resolved": "57%"}, "Tauc gap": {"bar": "missed, with an error in a change of 23%, against a bar of 9% and 39% for predicting no change", "least_change_taken_as_resolved": "26%"}, "mean bond length": {"bar": "missed, with an error in a change of 2.7% among films, against a bar of 2% and 22% for predicting no change", "least_change_taken_as_resolved": "4%"}, "mean coordination number": {"bar": "missed, with an error in a change of 13% (15% among films), against a bar of 10% and 69% for predicting no change", "least_change_taken_as_resolved": "17%"}}}, "atoms_in_the_cell": {"Al": 2, "Hf": 16, "O": 63, "Si": 11, "Sr": 6}, "density_g_per_cm3": 5.777, "youngs_modulus_gpa": 83.499, "mean_coordination": 5.543, "mean_bond_length_angstrom": 2.088, "formation_energy_ev_per_atom": -3.393, "static_dielectric_constant": 10.673, "refractive_index": 1.786, "tauc_gap_ev": 5.836, "bulk_modulus_gpa": 64.594, "shear_modulus_gpa": 32.501, "electronic_dielectric_constant": 3.12, "hse06_gap_between_levels_at_gamma_ev": 5.701, "failures": [], "structure_from_the_learned_potential": {"cubic_cell_side_angstrom": 11.156, "positions_angstrom": {"Al": [[0.467, 10.475, 4.168], [10.035, 8.878, 5.609]], "Hf": [[7.774, 8.281, 3.704], [7.866, 10.822, 1.119], [9.387, 5.72, 4.307], [10.519, 0.99, 6.749], [0.721, 5.081, 6.372], [6.351, 4.386, 4.921], [2.324, 10.227, 6.404], [6.121, 7.988, 0.167], [5.343, 10.898, 10.271], [8.259, 3.049, 10.545], [5.202, 6.821, 3.171], [4.303, 3.248, 9.558], [3.173, 3.816, 2.821], [8.04, 2.272, 3.265], [3.638, 5.916, 0.163], [5.344, 2.285, 1.049]], "O": [[0.89, 3.17, 6.964], [9.747, 4.934, 6.441], [8.113, 1.075, 10.738], [2.454, 6.092, 6.575], [3.34, 4.948, 9.563], [2.65, 4.337, 4.746], [4.203, 2.075, 2.63], [5.275, 6.603, 10.217], [4.178, 3.923, 0.668], [7.255, 2.75, 1.534], [6.31, 10.773, 6.055], [7.514, 8.947, 1.837], [2.302, 7.278, 10.547], [4.109, 9.485, 7.204], [10.019, 2.431, 2.63], [7.891, 0.315, 3.017], [4.97, 4.758, 3.353], [9.218, 2.414, 6.259], [10.731, 8.964, 3.93], [6.387, 2.444, 4.412], [7.293, 4.379, 6.728], [2.132, 9.953, 4.458], [8.309, 4.105, 4.125], [0.301, 6.297, 7.954], [3.529, 2.678, 7.788], [1.634, 8.662, 7.591], [0.741, 0.549, 11.012], [4.89, 5.313, 6.035], [3.505, 6.846, 4.297], [9.823, 10.319, 0.695], [0.464, 0.152, 2.427], [1.104, 9.253, 0.834], [9.09, 7.361, 5.288], [8.736, 4.763, 0.519], [7.418, 8.92, 7.63], [9.046, 6.573, 2.458], [10.561, 0.996, 8.772], [0.155, 6.845, 0.863], [0.208, 5.641, 4.459], [4.219, 1.504, 10.63], [8.8, 3.668, 8.67], [2.393, 5.378, 1.796], [8.078, 7.193, 10.859], [8.81, 11.103, 7.161], [1.406, 2.744, 2.626], [6.999, 6.356, 4.251], [8.41, 9.655, 5.16], [10.129, 8.426, 7.391], [5.862, 8.638, 3.874], [6.232, 3.244, 10.146], [5.417, 0.351, 8.373], [1.563, 0.795, 7.242], [3.897, 0.412, 5.974], [5.815, 0.256, 1.135], [0.009, 10.308, 5.99], [1.553, 2.391, 9.389], [6.65, 6.375, 1.566], [4.409, 7.469, 1.462], [0.167, 1.143, 4.58], [0.04, 8.333, 9.711], [4.551, 9.196, 10.414], [7.045, 9.782, 10.587], [10.427, 2.771, 10.765]], "Si": [[7.689, 10.085, 6.577], [8.748, 3.739, 7.053], [8.199, 6.215, 1.02], [3.454, 5.617, 5.389], [0.216, 10.614, 0.915], [1.987, 2.282, 7.801], [0.193, 1.708, 10.005], [0.883, 7.86, 11.06], [0.319, 7.9, 8.132], [4.961, 10.873, 6.979], [0.238, 1.754, 3.067]], "Sr": [[5.197, 0.095, 3.813], [8.262, 6.687, 7.928], [0.008, 4.482, 1.166], [1.439, 7.501, 3.02], [3.739, 7.38, 8.402], [9.142, 10.036, 9.352]]}}, "structure_relaxed_by_dft": {"cubic_cell_side_angstrom": 11.095, "positions_angstrom": {"Al": [[0.437, 10.403, 4.131], [9.958, 8.827, 5.6]], "Hf": [[7.779, 8.257, 3.667], [7.823, 10.771, 1.113], [9.321, 5.687, 4.292], [10.475, 0.993, 6.712], [0.712, 5.039, 6.319], [6.301, 4.349, 4.899], [2.289, 10.141, 6.34], [6.089, 7.957, 0.155], [5.3, 10.841, 10.203], [8.24, 3.01, 10.497], [5.19, 6.814, 3.164], [4.291, 3.221, 9.472], [3.172, 3.805, 2.799], [8.009, 2.212, 3.316], [3.632, 5.88, 0.16], [5.335, 2.283, 1.035]], "O": [[0.841, 3.106, 6.895], [9.695, 4.887, 6.379], [8.057, 1.04, 10.629], [2.423, 6.068, 6.566], [3.325, 4.913, 9.502], [2.628, 4.313, 4.738], [4.191, 2.067, 2.616], [5.278, 6.555, 10.132], [4.157, 3.914, 0.683], [7.269, 2.653, 1.543], [6.26, 10.755, 6.021], [7.474, 8.885, 1.778], [2.284, 7.224, 10.488], [4.084, 9.449, 7.158], [9.97, 2.435, 2.651], [7.897, 0.249, 3.036], [4.948, 4.743, 3.349], [9.141, 2.381, 6.167], [10.584, 8.929, 3.882], [6.337, 2.395, 4.416], [7.246, 4.357, 6.703], [2.091, 9.825, 4.394], [8.226, 4.085, 4.072], [0.27, 6.235, 7.924], [3.52, 2.691, 7.682], [1.618, 8.592, 7.542], [0.818, 0.542, 10.943], [4.866, 5.304, 6.029], [3.488, 6.826, 4.29], [9.791, 10.296, 0.684], [0.472, 0.164, 2.418], [1.129, 9.202, 0.848], [9.029, 7.32, 5.276], [8.697, 4.726, 0.531], [7.338, 8.887, 7.62], [8.999, 6.567, 2.448], [10.521, 0.996, 8.731], [0.123, 6.819, 0.872], [0.213, 5.638, 4.424], [4.191, 1.51, 10.576], [8.783, 3.619, 8.619], [2.377, 5.372, 1.79], [8.054, 7.147, 10.77], [8.758, 11.06, 7.139], [1.417, 2.739, 2.607], [6.968, 6.335, 4.234], [8.349, 9.607, 5.156], [10.05, 8.384, 7.369], [5.855, 8.628, 3.826], [6.216, 3.235, 10.108], [5.329, 0.421, 8.319], [1.563, 0.757, 7.222], [3.83, 0.418, 5.9], [5.779, 0.25, 1.123], [0.009, 10.237, 5.955], [1.577, 2.406, 9.322], [6.616, 6.331, 1.552], [4.394, 7.434, 1.438], [0.193, 1.134, 4.577], [0.035, 8.304, 9.668], [4.499, 9.14, 10.353], [6.998, 9.737, 10.51], [10.391, 2.735, 10.743]], "Si": [[7.624, 10.051, 6.56], [8.698, 3.7, 7.002], [8.169, 6.187, 1.011], [3.427, 5.599, 5.383], [0.251, 10.569, 0.906], [1.986, 2.263, 7.725], [0.232, 1.701, 9.952], [0.875, 7.819, 11.009], [0.302, 7.839, 8.097], [4.903, 10.855, 6.925], [0.254, 1.752, 3.066]], "Sr": [[5.133, 0.081, 3.767], [8.184, 6.637, 7.977], [0.023, 4.47, 1.179], [1.423, 7.476, 3.013], [3.728, 7.347, 8.352], [9.1, 9.984, 9.305]]}}, "run_times": ["melt and quench on the learned potential PET-MAD-S 1.6 (with VASP's single points, to correct its pressure), 6 runs (96 to 101 atoms): 4,798 to 8,527 s each on 4 vCPUs (AMD EPYC, Intel Xeon).", "r²SCAN+rVV10 relaxation in VASP, 6 runs (96 to 101 atoms): 364 to 1,098 s each on 16 vCPUs (AMD EPYC, Intel Xeon).", "r²SCAN response to a field in VASP, 4 runs (98 to 101 atoms): 1,013 to 2,589 s each on 16 vCPUs (AMD EPYC, Intel Xeon).", "r²SCAN+rVV10 force constants in VASP, 4 runs (98 to 101 atoms): 713 to 1,023 s each on 16 vCPUs (AMD EPYC, Intel Xeon).", "r²SCAN+rVV10 elastic constants in VASP, 6 runs (96 to 101 atoms): 932 to 1,690 s each on 16 vCPUs (AMD EPYC, Intel Xeon).", "HSE06 levels in VASP, 4 runs (98 to 101 atoms): 258 to 290 s each on 16 vCPUs (AMD EPYC, Intel Xeon).", "r²SCAN optical spectrum in VASP, 4 runs (98 to 101 atoms): 534 to 1,189 s each on 16 vCPUs (AMD EPYC)."]}